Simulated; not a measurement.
{"formula": "ZrCrAl5", "space_group": "P4/mmm", "property": "orbital make-up of the electronic states", "method": {"name": "r²SCAN, with Löwdin's projections of the states", "program": "our DFT code", "known_error": "In our tests on 61 crystals, our DFT code and VASP agreed within 0.05 eV on a centre and 1 point on a share nine times in ten, but another choice of orbitals often changes a share by 10 to 60% of itself, and typically moves a centre by 0.1 eV, or by 0.3 for an early metal's d and 0.7 for a metal's p."}, "notes": ["Our DFT code projects the states on free atoms' orbitals, made orthogonal by Löwdin's method, and our own script averages over energy, so counts and shares are approximate.", "A shell's centre is the mean energy of the middle 80% of its filled states, over all its element's atoms, and its marks are the means around their 10% and 90% points. Its count includes its share of the bonds, so a formally empty shell has one too.", "Energies are from the Fermi level, and states are counted down to −17 eV. A shell may have gaps between its marks, so its centre is a mean and needn't be a level. Weight in a distant band can pull a mark far out, and the centre too.", "Densities of states are of both spins, and are converged to about 5%, except beside narrow peaks and in dips. Those at the Fermi level are averaged over about 0.1 eV, so beside a steep edge they take in its tail.", "The rest of the states lies in shells that aren't named, such as most elements' outer s, or in no orbital, as between the atoms. Most metals' empty p shells aren't projected on, so their neighbours' counts and shares take in part of that weight.", "The remaining notes are on the crystal's structure and ground state.", "r²SCAN puts the magnetic metals Cr, Fe and Co too low in energy beside many of their compounds, so one that has been made can seem unstable, most of all where that element is among its competing phases.", "r²SCAN can give a metal moments that are too large, or that the real one lacks, and can choose the wrong order."], "structure": {"cell": {"a": 4.192, "c": 6.852}, "sites": [["Zr", "1a", 0, 0, 0], ["Cr", "1b", 0, 0, 0.5], ["Al", "1c", 0.5, 0.5, 0], ["Al", "4i", 0, 0.5, 0.2956]], "relaxed_in": "r²SCAN", "starting_structure": "a guess, made by putting other elements into a known structure and scaling its cell"}, "values": {"filled_shells": {"Zr 4d": {"electrons_per_atom": 3.4, "centre_eV": -2.62, "lower_mark_eV": -5.7, "upper_mark_eV": -0.6}, "Cr 3d": {"electrons_per_atom": 5.4, "centre_eV": -2.06, "lower_mark_eV": -3.9, "upper_mark_eV": -0.6}, "Al 3p": {"electrons_per_atom": 2.1, "centre_eV": -3.55, "lower_mark_eV": -7.4, "upper_mark_eV": -1.0}}, "states_at_the_fermi_level_per_eV_per_atom": 0.36, "mean_states_per_eV_per_atom_in_ranges_from_the_fermi_level": {"−1.5 to 0 eV": 0.4, "−0.3 to 0 eV": 0.37, "0 to 0.3 eV": 0.36, "0 to 1.5 eV": 0.51}, "shares_at_the_fermi_level_percent": {"Al 3p": 39, "Cr 3d": 28, "Zr 4d": 25, "the rest": 9}, "states_at_the_fermi_level_per_eV_per_atom_of_its_element": {"Zr 4d": 0.63, "Cr 3d": 0.71, "Al 3p": 0.19}}, "ground_state": {"method": "r²SCAN", "program": "our DFT code", "energy_above_hull_meV_per_atom": 122, "magnetic_order": "ferromagnetic"}, "notes_on_the_results": {"notes": ["Within 1.5 eV of the Fermi level the density of states, per eV and atom and averaged over about 0.1 eV, is highest (0.80) at +1.15 eV. Within 1.5 eV of the Fermi level it is lowest (0.35) at +0.10 eV."]}, "run_times": {"this_property": ["Our DFT code, r²SCAN single point with density of states (7 atoms, 405 k-points, 2,560-point k-mesh for the density of states, spin-polarised): 18 s on 16 vCPUs (AMD EPYC)."]}}